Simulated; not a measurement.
{"reaction": "TiCp2HCl → TiCp2 + HCl", "what": "Reductive elimination of H–Cl from chlorobis(cyclopentadienyl)hydridotitanium, in the gas", "ligands": {"Cp": "cyclopentadienyl"}, "about": "Each species is calculated as one uncharged molecule in vacuum, in its lowest form found, whatever its form in a real solid, liquid or vapour. Molecules are chosen to fill series, and some have never been made.", "method": {"program": "The DFT code, in Gaussian basis sets, with all electrons and scalar relativity (X2C).", "structures": "Shapes, conformers and spins were searched with the learned potential OrbMol-v2. The lowest few of each spin were then relaxed in PBE0-D3(BJ), which also gave the harmonic vibrations. That used x2c-TZVPPall on C and H, and the energies' basis on other atoms.", "energies": "Single points on those structures, each with a search for lower electronic states, in x2c-TZVPPall (quadruple zeta from K on) with added diffuse functions, and with no counterpoise correction. Open shells are unrestricted, and so is a singlet where that lowers it. Each species has the spin that is lowest in ωB97M-V, which is the main method. ωB97M(2) is a double hybrid. Its second-order term can fail badly for a partly filled d shell, above all in the first row.", "CCSD(T)": "On restricted Hartree–Fock orbitals, in x2c-TZVPPall, plus MP2's change on going to x2c-QZVPPall with added diffuse functions. Hf to Hg instead have cc-pwCVTZ-PP and cc-pwCVQZ-PP, with core potentials. The valence is correlated, with any shells just under it, and the rest is frozen. It isn't extrapolated to a complete basis.", "thermal_terms": "An ideal gas at 1 bar, of rigid rotors with PBE0-D3(BJ)'s unscaled harmonic vibrations. The entropy of modes under about 100 cm⁻¹ is damped by Grimme's formula. Only one conformer counts, so entropies and free energies of floppy molecules are rough. All the methods share these terms, and the spin–orbit shift.", "charges_and_bond_orders": "Intrinsic charges and spin populations come from the DFT code's own form of intrinsic atomic orbitals, and bond orders are Wiberg–Mayer indices in similar orbitals.", "spin_orbit_coupling": "Only degenerate radicals' first-order lowering is counted, from their PBE0 orbitals, or for a free atom from the DFT code's built-in PBE atom."}, "check_against_measurements": "This reaction counts as unchecked, as the check had too few cases like it. On 16 measured enthalpies of reductive elimination (of H2, CH4, SiH4 or a halogen, mostly from groups 13 and 14), ωB97M-V is off by a mean of 11 kJ/mol (3.7%), and passes the marks that were set beforehand.", "check_of_the_search": "Of 139 random reactions that were searched again, with 2.5 times the effort and other random starts, 0 of 263 species and 2 of 32 saddles came out over 4 kJ/mol lower. The largest fall in a barrier was 41 kJ/mol (13%). The reaction enthalpies moved by a mean of 0.1 kJ/mol (0.04%). That leaves out 1 whose repeat hadn't ended.", "doubts": ["Some of these results are doubtful; see the notes after them."], "products_less_reactants": {"enthalpy_at_298_K_kJ_per_mol": {"ωB97M-V": 172.7, "PBE0-D3(BJ)": 185.2, "r²SCAN-D4": 216.6, "ωB97M(2)": 217.0, "CCSD(T)": 221.5}, "agreement": "The 5 values agree on its sign. They span 49 kJ/mol, or 28% of ωB97M-V's.", "its_parts_kJ_per_mol": {"ωB97M-V electronic energy": 181.4, "spin–orbit shift": -1.1, "PBE0-D3(BJ) zero-point energy": -14.6, "heating to 298 K": 7.0}, "PBE0-D3(BJ)_entropy_at_298_K_J_per_mol_K": 166, "ωB97M-V_Gibbs_energy_at_1_bar_kJ_per_mol": {"298 K": 123, "500 K": 91, "700 K": 60}, "D3(BJ)_dispersion's_part_of_PBE0's_value_kJ_per_mol": 20.7}, "barrier": {"path": "One step, in the reactant's spin, in which a hydrogen moves from the centre to the ligand, which leaves. No other mechanism was searched, and one may be faster. No saddle in the product's spin was searched, nor the crossing to it, so the real rate may be higher or lower by powers of ten.", "no_result": "The learned potential OrbMol-v2 found a saddle point, but neither PBE0-D3(BJ) nor ωB97M-V gave one from it that joins these reactants and products. That doesn't show that there is none."}, "species": [{"species": "TiCp2HCl", "name": "chlorobis(cyclopentadienyl)hydridotitanium", "formula": "C10H11ClTi", "spin": "singlet", "starts_relaxed": {"by the learned potential": 32, "by DFT, until clearly higher": 1}, "in_PBE0-D3(BJ)": {"bonds_to_the_centre": [{"ligand": "Cp", "count": 1, "binds": "by 5 of its 5 possible donor atoms", "distances_Å": {"Ti–C": [2.345, 2.351, 2.358, 2.359, 2.362]}, "sum_of_those_bonds'_orders": 1.32, "ligand's_intrinsic_charge_e": -0.22}, {"ligand": "Cp", "count": 1, "binds": "by 5 of its 5 possible donor atoms", "distances_Å": {"Ti–C": [2.332, 2.35, 2.365, 2.378, 2.38]}, "sum_of_those_bonds'_orders": 1.3, "ligand's_intrinsic_charge_e": -0.22}, {"ligand": "H", "count": 1, "distances_Å": {"Ti–H": 1.664}, "bond_order": 0.8, "relaxed_force_constant_N_per_m": 178, "ligand's_intrinsic_charge_e": -0.17}, {"ligand": "Cl", "count": 1, "distances_Å": {"Ti–Cl": 2.296}, "bond_order": 0.8, "relaxed_force_constant_N_per_m": 160, "ligand's_intrinsic_charge_e": -0.47}], "angles_degrees": {"Cl–Ti–Cp": [110], "Cl–Ti–H": [95], "Cp–Ti–Cp": [136], "Cp–Ti–H": [98]}, "centre's_charge_e": {"intrinsic": 1.07, "Bader": 1.78}, "dipole_moment_D": 3.58, "highest_filled_level_eV": -6.6, "orbital_gap_eV": 4.76, "zero_point_energy_kJ_per_mol": 471.4, "entropy_at_298_K_J_per_mol_K": 432, "strongest_harmonic_infrared_bands_[cm⁻¹,km/mol]": [[817, 122], [841, 116], [854, 29], [1045, 30], [1768, 81]], "atoms_Å": "Ti 0.000 0.000 0.000; C -1.055 0.619 -2.015; C -2.063 0.494 -1.038; C -2.108 -0.851 -0.629; C -1.121 -1.556 -1.349; C -0.470 -0.646 -2.211; H -0.744 1.539 -2.482; H -2.662 1.299 -0.643; H -2.770 -1.266 0.113; H -0.894 -2.606 -1.259; H 0.315 -0.883 -2.910; C 0.419 0.189 2.333; C -0.613 -0.748 2.122; C -0.053 -1.856 1.441; C 1.300 -1.576 1.190; C 1.589 -0.307 1.744; H 0.309 1.158 2.791; H -1.633 -0.656 2.461; H -0.581 -2.749 1.151; H 1.999 -2.214 0.674; H 2.530 0.214 1.668; H 1.363 -0.388 -0.871; Cl 0.450 2.250 0.077"}}, {"species": "TiCp2", "name": "bis(cyclopentadienyl)titanium", "formula": "C10H10Ti", "spin": "triplet", "⟨S²⟩_in_ωB97M-V": 2.005, "spins_tried": ["singlet", "triplet"], "electronic_energies_of_other_low_spins_over_this_one_kJ_per_mol": {"broken-symmetry singlet (a mixture of spins, with ⟨S²⟩ = 0.93 in ωB97M-V)": {"ωB97M-V": 26.1, "PBE0-D3(BJ)": 25.3, "r²SCAN-D4": 27.4, "ωB97M(2)": 25.4}}, "starts_relaxed": {"by the learned potential": 66, "by DFT, until clearly higher": 3}, "in_PBE0-D3(BJ)": {"bonds_to_the_centre": [{"ligand": "Cp", "count": 2, "binds": "by 5 of its 5 possible donor atoms", "distances_Å": {"Ti–C": [2.327, 2.343, 2.359, 2.383, 2.394]}, "sum_of_those_bonds'_orders": 1.03, "ligand's_intrinsic_charge_e": -0.52}], "angles_degrees": {"Cp–Ti–Cp": [180]}, "centre's_charge_e": {"intrinsic": 1.03, "Bader": 1.34}, "centre's_intrinsic_spin_population": 1.97, "dipole_moment_D": 0.0, "highest_filled_level_eV": -4.55, "orbital_gap_eV": 3.15, "zero_point_energy_kJ_per_mol": 438.9, "entropy_at_298_K_J_per_mol_K": 411, "strongest_harmonic_infrared_bands_[cm⁻¹,km/mol]": [[426, 28], [791, 199], [811, 70], [1035, 62], [3248, 11]], "atoms_Å": "Ti 0.000 0.000 0.000; C 0.900 -1.483 -1.634; C 1.753 -1.469 -0.508; C 2.289 -0.163 -0.384; C 1.763 0.622 -1.438; C 0.908 -0.196 -2.206; H 0.337 -2.332 -1.993; H 1.976 -2.312 0.129; H 3.002 0.164 0.357; H 1.987 1.660 -1.631; H 0.347 0.113 -3.076; C -0.889 1.478 1.644; C -1.747 1.472 0.521; C -2.289 0.169 0.394; C -1.760 -0.623 1.442; C -0.899 0.188 2.210; H -0.322 2.323 2.005; H -1.969 2.319 -0.111; H -3.007 -0.153 -0.345; H -1.986 -1.662 1.630; H -0.335 -0.127 3.075"}}, {"species": "HCl", "name": "hydrogen chloride", "formula": "HCl", "smiles": "Cl", "spin": "singlet"}], "notes_on_the_results": {"doubts": ["ωB97M-V's reaction energy is 49 kJ/mol below CCSD(T)'s 230 (both electronic), so the main value is unsure."]}, "run_times": ["search over shapes, conformers and spins, with the learned potential OrbMol-v2, 3 runs (2 to 23 atoms): 9 to 171 s each on 4 vCPUs (AMD EPYC).", "PBE0-D3(BJ) relaxations and vibrations, in the DFT code (23 atoms): 131 s on 16 vCPUs (AMD EPYC).", "single points in four functionals, with PBE0's charges and bond orders, in the DFT code (23 atoms): 111 s on 16 vCPUs (AMD EPYC).", "PBE0-D3(BJ) relaxations and vibrations, in the DFT code (21 atoms): 1,490 s on 8 vCPUs (AMD EPYC).", "single points in four functionals, with PBE0's charges and bond orders, in the DFT code, 2 runs (21 atoms): 657 to 776 s each on 8 vCPUs (AMD EPYC).", "PBE0-D3(BJ) relaxations and vibrations, in the DFT code (2 atoms): 4 s on 4 vCPUs (AMD EPYC).", "single points in four functionals, with PBE0's charges and bond orders, in the DFT code (2 atoms): 8 s on 4 vCPUs (AMD EPYC).", "CCSD(T) in a triple-zeta basis, and MP2 in a quadruple-zeta one, in the DFT code, 2 runs (21 to 23 atoms): 38 to 163 s each on one H200.", "CCSD(T) in a triple-zeta basis, and MP2 in a quadruple-zeta one, in the DFT code (2 atoms): 3 s on 4 vCPUs (AMD EPYC).", "search for the saddle point, with the learned potential OrbMol-v2 (23 atoms): 417 s on 4 vCPUs (AMD EPYC).", "PBE0-D3(BJ) saddle search and vibrations, in the DFT code (23 atoms): 1,063 s on 16 vCPUs (AMD EPYC).", "ωB97M-V saddle search, relaxations and vibrations, in the DFT code (23 atoms): 4,433 s on 16 vCPUs (AMD EPYC)."]}